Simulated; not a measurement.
{"formula": "La2Ru2Ir3B4", "space_group": "Fmmm", "property": "Mössbauer parameters", "of": {"nucleus": "99Ru"}, "method": {"name": "r²SCAN", "program": "dft", "known_error": "In our tests its isomer shifts missed 11 measured ones by 0.06 mm/s on average, of a range of 1.9."}, "notes": ["The parameters are for atoms at rest. Velocities are for the γ ray of 89.4 keV. The coupling is eQVzz, for the excited level's tabulated quadrupole moment Q of +231 mb (Stone, IAEA, INDC(NDS)-0833, 2021).", "The isomer shift is against Ru metal, from the density at the nucleus by a straight line that is fitted to the measured shifts of 11 sites. Four of those are complex ions, which we calculated in salts of our own choice. We haven't compared this nucleus's calculated couplings with measured ones.", "Spin–orbit coupling is left out, which can move the gradients at and beside Ir. In our tests it moved some heavy elements' by next to nothing, and Bi's in Bi₂Se₃ by over half."], "structure": {"cell": {"a": 5.56, "b": 9.934, "c": 11.486}, "sites": [["La", "8i", 0, 0, 0.3611], ["Ru", "8e", 0.25, 0.25, 0], ["Ir", "4a", 0, 0, 0], ["Ir", "8f", 0.25, 0.25, 0.25], ["B", "16m", 0, 0.1647, 0.1279]], "relaxed_in": "r²SCAN", "starting_structure": "a calculated one from the Open Quantum Materials Database"}, "values": {"sites": {"Ru": {"isomer_shift_mm_per_s": -0.3, "quadrupole_coupling_mm_per_s": 0.46, "Vzz_1e21_V_per_m2": 5.95, "asymmetry": 0.31, "Vzz_axis": "at 76° to its shortest bond (to B)"}}}, "ground_state": {"method": "r²SCAN", "program": "dft", "energy_above_hull_meV_per_atom": 0, "magnetic_order": "none"}, "notes_on_the_results": {"notes": ["By Löwdin's projections, Ru's d orbitals hold 7.28 electrons, and dxy + dx²−y² − (dxz + dyz)/2 − dz² is −0.27, with z along the axis of Vzz. These counts move charge from anions to cations, so they compare only between sites with like neighbours, and to about 0.03 electron. A positive imbalance makes Vzz more positive, but uneven p orbitals, which aren't counted, often outweigh it."]}, "run_times": {"this_property": ["r²SCAN single point with electric field gradients, 2 runs (11 atoms): 7 s (640 k-points) and 18 s (1,372 k-points) on 16 vCPUs (AMD EPYC).", "r²SCAN single point (11 atoms, 640 k-points): 11 s on 16 vCPUs (AMD EPYC).", "Together these used 9.6 vCPU-minutes."]}}